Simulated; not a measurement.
{"formula": "Cu2MgSnSe4", "space_group": "I-42m", "property": "Bader charges", "method": {"name": "r²SCAN, with Bader's analysis of the density", "program": "our DFT code", "known_error": "In our tests on over 100 crystals, our DFT code's and VASP's mean charges of an element differed by 0.01 e in the median, and by about 0.3 e at most, in perchlorates, where our DFT code's match a calculation with all the electrons."}, "notes": ["A Bader charge is not an oxidation state: in a salt it's usually smaller, and in an alloy it also counts how the atoms share the space.", "Our own script averages the atoms' charges, and gives any maximum of the density on a bond between two like atoms of a non-metal or metalloid to those atoms.", "The values leave out spin–orbit coupling.", "The remaining notes are on the crystal's structure and ground state.", "The ground state's two gaps alone don't show whether spin–orbit coupling has inverted the bands.", "r²SCAN puts Cu's and Ag's filled d levels too high, so such a compound's gap is typically 0.6 to 1.1 eV too narrow, and can close."], "structure": {"cell": {"a": 5.799, "c": 11.425}, "sites": [["Cu", "4d", 0, 0.5, 0.25], ["Mg", "2a", 0, 0, 0], ["Sn", "2b", 0, 0, 0.5], ["Se", "8i", 0.2505, 0.2505, 0.1373]], "relaxed_in": "r²SCAN", "starting_structure": "a calculated one from the Open Quantum Materials Database"}, "values": {"mean_charges_e": {"Cu": 0.42, "Mg": 1.64, "Sn": 1.22, "Se": -0.93}, "mean_basin_volumes_Å3": {"Cu": 15.6, "Mg": 7.0, "Sn": 21.9, "Se": 33.0}}, "ground_state": {"method": "r²SCAN", "program": "our DFT code", "energy_above_hull_meV_per_atom": 20, "magnetic_order": "none"}, "run_times": {"this_property": ["Our DFT code, r²SCAN single point with Bader charges (8 atoms, 200 k-points): 14 s on 4 vCPUs (AMD EPYC)."]}}